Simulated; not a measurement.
{"material": "amorphous SiO₂/largely crystalline HfO₂ with an oxide layer of 50% Ga and 50% Gd", "family": "dipole layers between amorphous silica and largely crystalline hafnia", "design": {"dopant": "Ga", "codopant": "Gd", "share": 50}, "added_cations_1e14_per_cm2": {"Ga": 3.63, "Gd": 3.63}, "method": "Learned potentials made this structure. NEP89 quenched the two films, and PET-MAD relaxed them, and then, with every mass set to 25 u, melted the middle of the stack at 5000 K, held it at 3200 K for 4.5 ps, cooled it to 1400 K in 9 ps and then to 100 K, and relaxed it. r²SCAN in VASP at 420 eV (PAW, Γ point, dipole correction) then relaxed it for up to 12 steps, towards 0.12 eV/Å. Atoms tagged 0 stayed where the potentials put them, and those tagged 2 moved as one body. A threshold shift is the vacuum step of a blank, which is the same stack with a layer of HfO₂, less this stack's. The learned potential is poor for open 4f shells, so it melted Y in place of Gd, and only the DFT relaxation tells the two apart. There Gd is trivalent, with its 4f electrons held in the core, so their levels are left out of the gap. Our DFT code has no PAW file of Eu, Gd or Yb with 4f in the core, so VASP calculated these cells. The undoped ones are our DFT code's.", "check_against_measurements": "This method missed its check: for six elements, differences between mean shifts were 0.32 V off, where 0.25 was allowed and predicting no change gives 0.44. That supports a large change's direction, and not its size. The other quantities are unchecked. No measured shift was compared for Ga. Measured with Gd alone, in other stacks: about −0.35 V from a cap of unknown dose, though +0.11 V without the gate's silicon overlayer (Caraveo-Frescas et al., Applied Physics Letters, 2012).", "limits": "There is no silicon channel, gate metal or fixed charge, and the layer was put at the interface by hand. The potentials have no explicit long-range electrostatics. PET-MAD's energies favour large dipoles more than r²SCAN's do, so it probably exaggerates differences between layers. The slab's free faces can set its gap. The melt's height is fixed by an assumed volume for each oxide, which the added thickness mostly repeats.", "note": "This is one small glass. Its step scatters from glass to glass by 0.6 to 1.2 V, depending on the layer, so only the mean of many is a prediction. A state's shares are of its weight inside VASP's PAW spheres, and another division would give other shares.", "zero_of_the_shifts": "The blank only adds HfO₂ to HfO₂, which should shift nothing, yet its vacuum step lies 0.26 ± 0.05 V from that of the stack with no layer, for an unknown cause. So the zero of these shifts is unsure by about that much, and those from the blank were mostly more negative than the measured ones. This layer's mean shift is negative from the blank and positive from the stack with no layer, so the calculation doesn't show which way it moves a threshold.", "threshold_shift_of_all_cells_V": {"mean": -0.247, "standard_error": 0.072, "cells": 127, "mean_from_the_stack_with_no_layer": 0.017}, "r2SCAN": {"vacuum_step_hafnia_less_silica_eV": -1.056, "slab_gap_eV": 4.265, "highest_filled_state_shares": {"O": 0.91, "Si": 0.0, "Hf": 0.02, "Gd": 0.07, "Ga": 0.0}, "lowest_empty_state_shares": {"O": 0.28, "Si": 0.02, "Hf": 0.3, "Gd": 0.22, "Ga": 0.17}, "threshold_shift_V": 0.14, "largest_force_left_eV_per_angstrom": 0.441, "dopants": {"Ga": {"effective_coordination_number": 3.87, "oxygen_bond_angstrom": 1.852, "share_of_its_oxygens_on_Si": 0.31, "share_of_its_oxygens_on_Hf": 0.75}, "Gd": {"effective_coordination_number": 5.08, "oxygen_bond_angstrom": 2.287, "share_of_its_oxygens_on_Si": 0.69, "share_of_its_oxygens_on_Hf": 0.5}}, "Si_O_Si_bridges": 40, "oxygens_on_one_Si": 16, "O_O_bonds": 0}, "structure_from_the_learned_potentials": {"cell_angstrom": [10.5, 10.5, 30.0], "elements": "O O O O O O O O O O Si O O Si O Si O Si Si Si O O Si O Si Si O O O O O O O O O Si Si Si Si O O O O Si Si Si Si O O O O O O Si O Si Si Si O Si Si O O O Si O O O O O O O O O Hf O O Hf O O O O Hf Hf O Hf Hf O O O O O O O Hf Hf Hf O O O Hf O O O O Hf O O O O O Hf Hf O O O O Hf O O O Hf Hf O O Hf Hf O O O Hf O Hf O O Hf Hf O Hf O Hf O O O O O O Gd Ga Gd O O Ga O O O O O Ga Ga Gd O Gd O", "tags": "11111101011001100110110011000111111010000000110010101101010001010100000021221212222211112112111112211221111222121222221121212211222221111121221111111111111111111111", "positions_angstrom": [[9.892, 5.423, 11.743], [5.279, 3.318, 15.018], [9.087, 9.888, 11.077], [1.008, 0.574, 10.706], [9.857, 1.138, 14.9], [1.962, 0.308, 13.776], [4.453, 9.65, 7.251], [4.594, 10.1, 18.554], [8.537, 1.467, 6.803], [8.454, 7.295, 10.85], [3.274, 0.622, 12.876], [7.376, 3.233, 5.49], [0.946, 4.693, 7.492], [5.269, 9.334, 11.884], [5.839, 0.112, 11.098], [6.876, 3.673, 9.413], [5.668, 2.308, 7.015], [5.194, 8.112, 14.548], [1.644, 2.077, 10.845], [7.638, 4.477, 6.531], [7.592, 4.707, 10.462], [6.957, 2.123, 9.912], [7.037, 1.801, 6.275], [3.736, 7.984, 9.31], [8.434, 1.664, 15.48], [10.268, 10.274, 10.027], [4.227, 7.091, 6.904], [0.634, 2.072, 7.083], [2.06, 8.692, 7.385], [0.39, 8.274, 11.924], [3.652, 9.62, 12.178], [3.866, 6.076, 10.979], [5.575, 0.994, 16.413], [0.919, 2.951, 12.011], [2.398, 4.973, 13.081], [10.15, 5.696, 7.515], [9.295, 8.39, 11.687], [1.544, 3.213, 7.821], [5.978, 0.838, 9.662], [6.539, 0.26, 5.898], [0.088, 8.867, 9.217], [5.784, 6.479, 8.88], [7.687, 3.846, 8.029], [4.573, 2.698, 8.141], [8.17, 7.843, 14.688], [4.78, 6.994, 10.07], [0.469, 8.68, 7.635], [9.09, 5.178, 6.39], [8.609, 6.245, 14.528], [5.279, 3.87, 9.055], [3.013, 10.376, 20.789], [10.352, 9.984, 6.859], [3.065, 1.682, 11.628], [5.615, 1.759, 14.902], [9.738, 0.863, 8.99], [1.395, 3.718, 13.364], [5.798, 6.813, 7.273], [8.883, 5.741, 10.516], [4.536, 1.378, 9.097], [9.944, 0.983, 7.389], [3.575, 8.362, 7.721], [8.666, 8.488, 13.251], [6.461, 5.6, 6.444], [2.658, 2.644, 20.182], [6.073, 9.755, 7.114], [5.804, 9.099, 13.388], [9.519, 5.755, 9.009], [6.605, 8.215, 6.962], [3.15, 3.108, 7.48], [6.627, 10.364, 8.53], [1.504, 2.949, 9.409], [10.481, 7.232, 7.118], [4.625, 1.249, 22.693], [2.928, 5.161, 20.818], [1.123, 7.97, 24.083], [1.12, 9.224, 22.499], [1.227, 4.993, 18.861], [6.372, 5.386, 22.982], [6.333, 10.321, 20.734], [1.125, 6.499, 22.695], [6.371, 4.011, 24.452], [8.119, 9.226, 22.5], [9.872, 5.387, 22.982], [4.624, 2.719, 24.084], [4.456, 4.919, 18.772], [1.048, 3.83, 20.489], [6.537, 0.85, 18.505], [10.071, 5.303, 20.849], [8.122, 6.502, 22.692], [9.879, 5.506, 17.235], [0.93, 10.005, 16.129], [1.126, 3.973, 22.503], [4.665, 7.445, 18.746], [2.925, 1.019, 16.976], [1.378, 1.432, 15.641], [10.051, 6.412, 19.224], [4.704, 8.923, 20.337], [2.874, 1.571, 24.51], [2.872, 4.012, 24.461], [9.095, 8.616, 15.745], [8.017, 8.794, 20.439], [9.868, 1.572, 24.51], [2.874, 6.822, 24.51], [6.173, 4.963, 20.731], [2.917, 7.839, 20.504], [6.226, 6.184, 19.133], [7.45, 2.17, 19.564], [6.372, 9.262, 24.458], [8.123, 1.254, 22.684], [4.623, 6.501, 22.691], [10.224, 2.549, 20.143], [9.87, 0.136, 22.983], [1.253, 9.013, 20.329], [6.371, 6.82, 24.509], [9.872, 6.822, 24.508], [4.628, 9.225, 22.497], [4.62, 3.974, 22.501], [2.872, 0.136, 22.982], [2.602, 5.449, 16.684], [9.956, 8.058, 20.498], [1.122, 1.249, 22.699], [2.936, 6.326, 19.022], [4.624, 7.97, 24.082], [1.157, 10.427, 18.929], [2.873, 9.263, 24.451], [8.122, 2.72, 24.079], [4.555, 3.723, 20.328], [4.872, 2.038, 19.208], [8.123, 3.978, 22.497], [6.377, 1.569, 24.507], [8.122, 7.971, 24.083], [9.871, 4.014, 24.454], [6.375, 0.134, 22.982], [8.146, 7.014, 19.07], [4.524, 1.044, 13.868], [8.26, 5.071, 16.21], [2.976, 1.025, 19.078], [8.389, 3.25, 15.754], [1.122, 2.722, 24.087], [9.522, 0.004, 20.879], [2.873, 5.384, 22.987], [9.867, 9.264, 24.455], [7.832, 9.742, 18.701], [6.786, 5.415, 17.346], [7.16, 1.399, 14.474], [6.297, 7.717, 20.668], [2.303, 2.894, 14.452], [0.323, 9.237, 14.205], [10.209, 5.891, 13.502], [9.756, 9.948, 17.465], [6.644, 7.66, 15.186], [0.933, 7.127, 14.097], [1.039, 4.57, 17.009], [4.292, 6.879, 13.986], [8.218, 0.973, 16.957], [1.168, 7.576, 18.718], [0.806, 2.793, 16.922], [5.6, 8.005, 11.062], [8.775, 1.664, 20.61], [4.223, 10.247, 16.684], [3.74, 4.82, 14.937], [4.27, 8.829, 15.649], [2.538, 7.039, 12.4], [0.127, 4.27, 14.223]]}, "structure_after_r2SCAN": {"cell_angstrom": [10.5, 10.5, 30.0], "elements": "O O O O O O O O O O Si O O Si O Si O Si Si Si O O Si O Si Si O O O O O O O O O Si Si Si Si O O O O Si Si Si Si O O O O O O Si O Si Si Si O Si Si O O O Si O O O O O O O O O Hf O O Hf O O O O Hf Hf O Hf Hf O O O O O O O Hf Hf Hf O O O Hf O O O O Hf O O O O O Hf Hf O O O O Hf O O O Hf Hf O O Hf Hf O O O Hf O Hf O O Hf Hf O Hf O Hf O O O O O O Gd Ga Gd O O Ga O O O O O Ga Ga Gd O Gd O", "tags": "11111101011001100110110011000111111010000000110010101101010001010100000021221212222211112112111112211221111222121222221121212211222221111121221111111111111111111111", "positions_angstrom": [[9.879, 5.349, 11.685], [5.331, 3.053, 14.784], [8.98, 9.855, 11.012], [0.937, 0.551, 10.723], [9.735, 0.855, 14.603], [1.848, 0.143, 13.604], [4.453, 9.65, 7.251], [4.298, 9.588, 18.201], [8.537, 1.467, 6.803], [8.349, 7.232, 10.782], [3.163, 0.475, 12.725], [7.376, 3.233, 5.49], [0.946, 4.693, 7.492], [5.208, 9.249, 11.801], [5.816, 0.029, 11.051], [6.876, 3.673, 9.413], [5.668, 2.308, 7.015], [5.092, 7.916, 14.373], [1.583, 2.052, 10.824], [7.638, 4.477, 6.531], [7.572, 4.683, 10.47], [6.953, 2.121, 9.922], [7.037, 1.801, 6.275], [3.736, 7.984, 9.31], [8.331, 1.367, 15.241], [10.213, 10.25, 10.03], [4.227, 7.091, 6.904], [0.634, 2.072, 7.083], [2.06, 8.692, 7.385], [0.246, 8.2, 11.836], [3.575, 9.511, 11.997], [3.762, 5.932, 10.817], [5.409, 0.684, 16.205], [0.841, 2.898, 12.009], [2.428, 4.825, 13.046], [10.15, 5.696, 7.515], [9.158, 8.346, 11.608], [1.544, 3.213, 7.821], [5.978, 0.838, 9.662], [6.539, 0.26, 5.898], [0.088, 8.867, 9.217], [5.784, 6.479, 8.88], [7.687, 3.846, 8.029], [4.573, 2.698, 8.141], [8.017, 7.677, 14.548], [4.723, 6.911, 10.034], [0.469, 8.68, 7.635], [9.09, 5.178, 6.39], [8.415, 6.074, 14.276], [5.279, 3.87, 9.055], [2.747, 9.748, 20.429], [10.352, 9.984, 6.859], [3.006, 1.634, 11.563], [5.545, 1.469, 14.715], [9.738, 0.863, 8.99], [1.411, 3.612, 13.353], [5.798, 6.813, 7.273], [8.853, 5.708, 10.488], [4.536, 1.378, 9.097], [9.944, 0.983, 7.389], [3.575, 8.362, 7.721], [8.48, 8.4, 13.142], [6.461, 5.6, 6.444], [2.352, 2.102, 19.839], [6.073, 9.755, 7.114], [5.707, 8.988, 13.31], [9.519, 5.755, 9.009], [6.605, 8.215, 6.962], [3.15, 3.108, 7.48], [6.627, 10.364, 8.53], [1.504, 2.949, 9.409], [10.481, 7.232, 7.118], [4.313, 0.583, 22.246], [2.593, 4.57, 20.384], [0.811, 7.304, 23.636], [0.808, 8.558, 22.053], [0.855, 4.494, 18.421], [6.059, 4.72, 22.536], [6.034, 9.735, 20.328], [0.813, 5.833, 22.248], [6.059, 3.345, 24.006], [7.807, 8.56, 22.053], [9.56, 4.721, 22.536], [4.312, 2.053, 23.638], [4.147, 4.351, 18.345], [0.725, 3.29, 20.007], [6.258, 0.367, 18.25], [9.74, 4.712, 20.42], [7.81, 5.836, 22.246], [9.509, 5.178, 16.814], [0.771, 9.813, 16.005], [0.814, 3.307, 22.056], [4.332, 6.893, 18.313], [2.744, 0.787, 16.755], [1.218, 1.186, 15.437], [9.74, 5.885, 18.824], [4.382, 8.322, 19.908], [2.562, 0.905, 24.064], [2.56, 3.346, 24.014], [8.981, 8.362, 15.612], [7.691, 8.217, 19.985], [9.556, 0.906, 24.063], [2.562, 6.156, 24.064], [5.848, 4.404, 20.315], [2.63, 7.231, 20.099], [5.883, 5.643, 18.723], [7.136, 1.692, 19.29], [6.06, 8.596, 24.011], [7.811, 0.588, 22.237], [4.31, 5.835, 22.244], [9.959, 1.937, 19.694], [9.558, -0.53, 22.537], [0.991, 8.398, 19.931], [6.059, 6.154, 24.063], [9.56, 6.156, 24.062], [4.316, 8.559, 22.051], [4.308, 3.308, 22.055], [2.56, -0.53, 22.536], [2.331, 5.177, 16.464], [9.639, 7.526, 20.037], [0.809, 0.583, 22.253], [2.604, 5.752, 18.558], [4.312, 7.304, 23.636], [0.954, 9.919, 18.659], [2.561, 8.597, 24.005], [7.81, 2.054, 23.632], [4.231, 3.19, 19.932], [4.593, 1.478, 18.96], [7.81, 3.312, 22.05], [6.065, 0.903, 24.06], [7.81, 7.305, 23.637], [9.559, 3.348, 24.007], [6.063, -0.532, 22.535], [7.807, 6.406, 18.695], [4.406, 0.835, 13.72], [7.896, 4.76, 15.797], [2.715, 0.496, 18.808], [8.288, 2.985, 15.357], [0.81, 2.056, 23.64], [9.173, -0.566, 20.42], [2.561, 4.718, 22.54], [9.555, 8.598, 24.008], [7.462, 9.204, 18.266], [6.299, 5.008, 16.807], [7.05, 1.018, 14.269], [5.969, 7.146, 20.226], [2.268, 2.716, 14.401], [0.174, 9.079, 14.08], [10.126, 5.768, 13.449], [9.554, 9.687, 17.389], [6.504, 7.49, 15.099], [0.869, 6.969, 13.997], [0.684, 4.274, 16.44], [4.324, 6.618, 13.786], [8.106, 0.742, 16.74], [0.871, 7.053, 18.325], [0.485, 2.48, 16.643], [5.538, 7.867, 11.071], [8.481, 1.171, 20.304], [3.981, 9.989, 16.372], [3.806, 4.614, 14.933], [3.988, 8.579, 15.327], [2.487, 6.89, 12.317], [0.18, 4.207, 14.294]]}, "run_times": ["melt and quench of 2 cells with the learned potential PET-MAD, 64 runs (164 atoms): 2,057 to 6,006 s each on 4 vCPUs (AMD EPYC, Intel Xeon).", "r²SCAN relaxation in VASP, 128 runs (164 atoms): 803 to 10,857 s each on 16 vCPUs (AMD EPYC, Intel Xeon).", "HSE06 single point in VASP, 4 runs (164 atoms): 1,574 to 2,315 s each on 16 vCPUs (AMD EPYC, Intel Xeon)."]}